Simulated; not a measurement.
{"material": "amorphous Ti₆₀Zr₂₈Mg₁₂ oxide", "family": "amorphous high-κ oxides", "design": {"base": "Ti", "second": "Mg", "second_percent": 12, "third": "Zr", "third_percent": 28, "fourth": null, "fourth_percent": 0, "nitrogen": 0}, "nominal_atomic_percent": {"Mg": 4.17, "O": 65.28, "Ti": 20.83, "Zr": 9.72}, "method": "One cell of this glass, which learned potentials quenched from the melt and DFT then relaxed. One cell's values scatter about the glass's. Springs kept the hot anions from pairing. So fast a quench leaves more disorder than a real glass has, and the composition may really crystallise or unmix. VASP then calculated the cells in r²SCAN+rVV10 at one k-point, without spin. A cell counts as relaxed if no force is over 0.15 eV/Å. A learned potential proposes how the ions follow a strain or a field, and directions in which it slides are pinned. That can leave one cell's modulus a fifth too high. The moduli are Voigt's averages, an upper bound. Neighbours are counted within 1.32 times the cation's usual distance to its three nearest anions, and their means are over the cations. The mean bond length averages each kind of bond's median. The formation energy is from the elements' crystals and molecules, whose runs had their own cutoff and k-meshes, with no correction. The electrons' responses are plain r²SCAN's. The spectrum is of independent electrons on a finer mesh, with the empty bands raised by HSE06's shift. Tauc's line is fitted where α is 30,000 to 200,000 per cm, and no gap is given where it ends well below the cells' lowest transitions. The index is at 633 nm, from ε∞ in a finite field, with that spectrum's dispersion.", "check_against_measurements": {"summary": "Against measurements on dense films and bulk glasses of oxides and oxynitrides, this method's mean error, and its root-mean-square error in a change, were: density 1% low and 5% (45 cases); Young's modulus 18% low and 21% (29 cases); index 1% high and 3% (34 cases); dielectric constant κ 3% low and 37% (76 cases); Tauc gap 13% low and 23% (31 cases, and 1 with no value). Over amorphous materials of all sorts, they were 1% high and 2% for 50 bond lengths, and 1% high and 13% for 53 coordination numbers. No formation energy or thermal conductivity was compared.", "properties": {"density": {"bar": "met", "least_change_taken_as_resolved": "12%"}, "Young's modulus": {"bar": "missed, with an error in a change of 21% (23% among films), against a bar of 11% and 64% for predicting no change", "least_change_taken_as_resolved": "26%"}, "refractive index": {"bar": "missed, with an error in a change of 4.1% among films, against a bar of 3.5% and 19% for predicting no change", "least_change_taken_as_resolved": "7%"}, "dielectric constant κ": {"bar": "missed, with an error in a change of 37% (45% among films), against a bar of 15% and 90% for predicting no change", "least_change_taken_as_resolved": "57%"}, "Tauc gap": {"bar": "missed, with an error in a change of 23%, against a bar of 9% and 39% for predicting no change", "least_change_taken_as_resolved": "26%"}, "mean bond length": {"bar": "missed, with an error in a change of 2.7% among films, against a bar of 2% and 22% for predicting no change", "least_change_taken_as_resolved": "4%"}, "mean coordination number": {"bar": "missed, with an error in a change of 13% (15% among films), against a bar of 10% and 69% for predicting no change", "least_change_taken_as_resolved": "17%"}}}, "atoms_in_the_cell": {"Mg": 4, "O": 66, "Ti": 21, "Zr": 10}, "density_g_per_cm3": 4.293, "youngs_modulus_gpa": 136.982, "mean_coordination": 6.029, "mean_bond_length_angstrom": 2.014, "formation_energy_ev_per_atom": -3.383, "static_dielectric_constant": 23.791, "refractive_index": 2.268, "tauc_gap_ev": 4.238, "bulk_modulus_gpa": 115.469, "shear_modulus_gpa": 52.593, "electronic_dielectric_constant": 4.887, "hse06_gap_between_levels_at_gamma_ev": 4.246, "failures": [], "structure_from_the_learned_potential": {"cubic_cell_side_angstrom": 10.615, "positions_angstrom": {"Mg": [[0.372, 2.534, 7.837], [5.045, 4.456, 5.835], [0.808, 9.872, 8.479], [6.832, 5.049, 0.128]], "O": [[0.946, 8.26, 9.67], [9.278, 9.014, 7.582], [0.858, 5.366, 3.479], [3.885, 0.254, 5.994], [5.142, 4.219, 0.953], [4.079, 8.328, 6.263], [6.235, 8.533, 7.805], [10.191, 0.74, 8.099], [9.142, 7.163, 9.66], [4.63, 2.291, 2.468], [9.154, 9.142, 4.829], [7.205, 10.601, 6.546], [4.215, 8.586, 9.898], [8.545, 3.518, 3.418], [2.963, 6.273, 1.782], [2.614, 5.305, 10.144], [0.159, 3.49, 4.979], [9.406, 0.669, 3.186], [7.86, 5.932, 1.62], [4.292, 1.956, 10.175], [7.106, 4.217, 5.713], [3.068, 0.249, 3.659], [8.921, 1.148, 0.497], [7.937, 1.948, 8.653], [8.49, 4.572, 9.567], [2.892, 6.925, 8.352], [0.96, 9.454, 3.567], [1.05, 0.886, 1.445], [4.351, 4.907, 7.773], [3.314, 0.054, 0.816], [8.623, 1.661, 5.47], [1.689, 1.761, 6.458], [1.92, 4.803, 6.358], [5.664, 6.355, 6.096], [7.121, 6.993, 4.103], [9.664, 9.42, 1.008], [2.408, 0.397, 8.946], [4.999, 0.293, 8.216], [7.908, 9.925, 9.458], [10.458, 6.64, 6.942], [2.761, 3.043, 3.759], [5.935, 9.34, 4.795], [9.945, 7.5, 2.593], [5.901, 1.451, 4.599], [7.225, 8.368, 0.441], [7.727, 9.382, 2.666], [9.216, 5.594, 4.805], [6.235, 6.562, 9.452], [0.172, 2.725, 9.849], [8.012, 6.465, 7.364], [5.407, 7.515, 2.296], [7.341, 3.076, 0.645], [1.119, 9.427, 6.586], [3.984, 2.815, 5.924], [7.125, 1.21, 2.342], [4.436, 5.305, 4.017], [9.908, 3.701, 1.315], [2.391, 3.064, 8.622], [1.708, 8.513, 1.34], [6.011, 0.283, 0.345], [2.105, 3.475, 1.051], [3.221, 8.145, 3.766], [0.328, 6.076, 0.895], [0.547, 5.114, 8.921], [9.589, 3.963, 7.127], [1.066, 7.34, 5.011]], "Ti": [[4.529, 10.427, 9.982], [4.188, 1.661, 4.284], [0.426, 5.63, 5.456], [7.76, 10.243, 0.822], [5.524, 9.79, 6.584], [7.516, 7.966, 9.198], [9.431, 5.446, 8.244], [9.773, 9.378, 3.063], [1.901, 3.184, 5.347], [2.59, 5.008, 8.313], [8.473, 0.265, 7.973], [5.623, 2.293, 0.963], [10.227, 8.409, 6.233], [8.742, 2.084, 2.183], [8.773, 2.724, 9.999], [8.842, 3.36, 5.357], [7.131, 7.551, 2.23], [0.775, 4.413, 0.092], [2.09, 10.283, 2.127], [7.526, 5.996, 5.685], [10.301, 7.843, 0.326]], "Zr": [[2.187, 1.751, 10.564], [5.013, 7.324, 4.334], [2.689, 7.347, 10.466], [4.871, 6.965, 7.932], [3.503, 1.628, 7.611], [7.47, 0.18, 4.402], [1.529, 7.209, 2.964], [3.671, 4.413, 2.307], [2.603, 9.428, 5.222], [9.521, 5.232, 2.603]]}}, "structure_relaxed_by_dft": {"cubic_cell_side_angstrom": 10.59, "positions_angstrom": {"Mg": [[0.385, 2.522, 7.822], [5.05, 4.447, 5.821], [0.852, 9.874, 8.483], [6.826, 5.031, 0.115]], "O": [[0.942, 8.246, 9.636], [9.152, 8.952, 7.57], [0.862, 5.358, 3.497], [3.872, 0.255, 5.99], [5.15, 4.209, 0.961], [4.055, 8.314, 6.271], [6.217, 8.521, 7.783], [10.167, 0.734, 8.102], [9.133, 7.13, 9.626], [4.607, 2.268, 2.451], [9.127, 9.122, 4.827], [7.166, 10.563, 6.515], [4.202, 8.554, 9.851], [8.514, 3.494, 3.426], [2.949, 6.261, 1.774], [2.594, 5.281, 10.12], [0.136, 3.471, 4.965], [9.376, 0.673, 3.178], [7.846, 5.912, 1.606], [4.302, 1.958, 10.135], [7.089, 4.212, 5.693], [3.058, 0.247, 3.669], [8.917, 1.141, 0.487], [7.868, 1.936, 8.611], [8.494, 4.553, 9.558], [2.876, 6.895, 8.329], [0.951, 9.44, 3.561], [1.055, 0.903, 1.45], [4.35, 4.887, 7.74], [3.323, 0.063, 0.827], [8.622, 1.624, 5.51], [1.69, 1.759, 6.456], [1.896, 4.766, 6.35], [5.665, 6.357, 6.08], [7.113, 6.96, 4.07], [9.639, 9.396, 1.02], [2.447, 0.382, 8.936], [5.009, 0.298, 8.194], [7.881, 9.926, 9.427], [10.434, 6.626, 6.928], [2.746, 3.031, 3.734], [5.905, 9.308, 4.769], [9.925, 7.479, 2.618], [5.897, 1.453, 4.583], [7.227, 8.353, 0.424], [7.704, 9.355, 2.663], [9.203, 5.576, 4.802], [6.249, 6.546, 9.413], [0.171, 2.708, 9.827], [7.991, 6.454, 7.353], [5.382, 7.516, 2.279], [7.33, 3.062, 0.613], [1.068, 9.423, 6.597], [3.981, 2.814, 5.899], [7.112, 1.204, 2.302], [4.428, 5.292, 4.014], [9.893, 3.693, 1.335], [2.377, 3.051, 8.616], [1.698, 8.506, 1.331], [5.985, 0.278, 0.338], [2.095, 3.479, 1.052], [3.213, 8.138, 3.763], [0.323, 6.076, 0.897], [0.549, 5.097, 8.9], [9.563, 3.939, 7.126], [1.081, 7.351, 5.02]], "Ti": [[4.508, 10.388, 9.935], [4.184, 1.657, 4.264], [0.445, 5.63, 5.445], [7.733, 10.232, 0.803], [5.481, 9.771, 6.56], [7.522, 7.967, 9.117], [9.406, 5.445, 8.237], [9.744, 9.353, 3.048], [1.873, 3.158, 5.316], [2.586, 4.998, 8.292], [8.445, 0.271, 7.923], [5.633, 2.263, 0.966], [10.172, 8.391, 6.243], [8.742, 2.092, 2.176], [8.751, 2.689, 9.943], [8.808, 3.332, 5.374], [7.108, 7.544, 2.188], [0.758, 4.401, 0.094], [2.096, 10.267, 2.126], [7.51, 5.999, 5.661], [10.27, 7.822, 0.318]], "Zr": [[2.204, 1.758, 10.548], [5.009, 7.32, 4.318], [2.678, 7.32, 10.447], [4.86, 6.95, 7.917], [3.528, 1.65, 7.594], [7.449, 0.177, 4.389], [1.531, 7.21, 2.963], [3.672, 4.401, 2.3], [2.562, 9.403, 5.227], [9.486, 5.226, 2.622]]}}, "run_times": ["melt and quench on the learned potential PET-MAD-S 1.6, 6 runs (100 to 101 atoms): 7,414 to 9,307 s each on 4 vCPUs (AMD EPYC).", "r²SCAN+rVV10 relaxation in VASP, 6 runs (100 to 101 atoms): 390 to 3,364 s each on 16 vCPUs (AMD EPYC, Intel Xeon).", "r²SCAN response to a field in VASP, 4 runs (100 to 101 atoms): 2,305 to 2,585 s each on 16 vCPUs (AMD EPYC).", "r²SCAN+rVV10 force constants in VASP, 4 runs (100 to 101 atoms): 858 to 982 s each on 16 vCPUs (AMD EPYC).", "r²SCAN+rVV10 elastic constants in VASP, 6 runs (100 to 101 atoms): 927 to 2,289 s each on 16 vCPUs (AMD EPYC, Intel Xeon).", "HSE06 levels in VASP, 4 runs (100 to 101 atoms): 302 to 432 s each on 16 vCPUs (AMD EPYC).", "r²SCAN optical spectrum in VASP, 4 runs (100 to 101 atoms): 631 to 1,123 s each on 16 vCPUs (AMD EPYC, Intel Xeon)."]}